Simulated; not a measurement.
{"formula": "MnCr2TeO8", "space_group": "Cmmm", "property": "relaxed structure and formation energy", "method": {"name": "r²SCAN+U (U = 1.7 eV on Mn and 1 eV on Cr)", "program": "dft", "known_error": "On oxides and halides with a U in our tests, it missed measured formation enthalpies by 0.03 eV per atom and volumes by 1% on average. Its competing phases and elements may have used any of our builds. Put on one zero, their energies agreed within 0.13 meV per atom in nine of ten, but about one magnetic run in fifty ended in another state."}, "notes": ["A learned potential took the relaxation's first steps, and DFT finished it. No distortion of lower symmetry was looked for, except any that an order of spins or orbitals brings, so the crystal may be unstable against one.", "The values with spin–orbit coupling rest on a further run, with no atom moved and the spins started along c. All the others leave it out.", "The hull is built from a list of measured and predicted phases of these elements, in the same method. Most of those were relaxed by a learned potential and then loosely by DFT, which in a few left the potential's cell as it was.", "The energies of the metals with a U, and of O₂, F₂ and Cl₂, each have a shift that is fitted to measured formation enthalpies.", "A label such as O1 counts that element's sites, in the structure's order.", "The formation energy is relative to Mn's fitted energy, Cr's fitted energy, trigonal Te and O₂'s fitted energy.", "Our list of phases has no other structure of this formula, so none was compared.", "Its gap is called direct or indirect in the zone of the magnetic cell, which is twice as large as the crystal's primitive cell and folds its bands.", "In our tests on oxides, the gap in r²SCAN with a U missed measured ones by 0.5 eV on average, and was about as often too wide as too narrow.", "r²SCAN+U can choose the wrong magnetic order, or give one to a crystal that really has none."], "caution": "Some of these results are doubtful; see the notes after them.", "values": {"formation_energy_eV_per_atom": -1.852, "energy_above_hull_meV_per_atom": 36, "band_gap_eV": 0.3, "gap_is_direct": false, "least_direct_gap_eV": 0.61, "density_g_per_cm3": 5.65, "volume_Å3_per_atom": 10.15, "magnetic_order": "antiferromagnetic", "kind_of_order_is_decided_in_this_method": true, "net_moment_μB_per_formula_unit": 0.0, "formation_energy_with_spin_orbit_eV_per_atom": -1.846, "band_gap_with_spin_orbit_eV": 0.3, "dimensions_of_bonding": 3, "is_polar": false, "nearest_neighbours_Å": {"Mn–O": 1.87, "Te–O": 1.9, "Cr–O": 1.92}, "neighbours": {"Mn": "6 O (2 at 1.87 and 4 at 1.94 Å) [MnO₆ octahedron, angles 79 to 101°]", "Cr": "6 O (2 at 1.92, 2 at 1.99 and 2 at 2.00 Å) [CrO₆ octahedron, angles 77 to 100°]", "Te": "6 O (2 at 1.90 and 4 at 1.94 Å) [TeO₆ octahedron, angles 79 to 101°]", "O1": "1 Mn at 1.87 Å and 2 Cr at 1.92 Å", "O2": "1 Te at 1.90 Å and 2 Cr at 1.99 Å", "O3": "1 Mn at 1.94 Å, 1 Te at 1.94 Å and 1 Cr at 2.00 Å"}, "shortest_distances_of_other_pairs_Å": {"Cr–Cr": 2.88, "Mn–Cr": 3.46}, "lowest_mixture_of_other_formulas": [{"formula": "Cr2TeO6", "space_group": "P4_2/mnm", "share_of_atoms": 0.75, "formation_energy_eV_per_atom": -1.906}, {"formula": "MnO2", "space_group": "P4_2/mnm", "share_of_atoms": 0.25, "formation_energy_eV_per_atom": -1.836, "structure_is_from": "the Materials Project"}], "energy_above_that_mixture_meV_per_atom": 36}, "structure": {"cell": {"a": 6.288, "b": 6.47, "c": 5.986}, "sites": [["Mn", "2a", 0, 0, 0], ["Cr", "4l", 0, 0.5, 0.2406], ["Te", "2d", 0, 0, 0.5], ["O", "4g", 0.2971, 0, 0], ["O", "4h", 0.302, 0, 0.5], ["O", "8n", 0, 0.1908, 0.2499]], "relaxed_in": "r²SCAN+U (U = 1.7 eV on Mn and 1 eV on Cr)", "before_relaxation": {"source": "a calculated one from the Alexandria database", "space_group": "Cmmm", "cell": {"a": 6.393, "b": 6.569, "c": 6.142}, "sites": [["Mn", "2a", 0, 0, 0], ["Cr", "4l", 0, 0.5, 0.244], ["Te", "2d", 0, 0, 0.5], ["O", "4g", 0.3016, 0, 0], ["O", "4h", 0.3026, 0, 0.5], ["O", "8n", 0, 0.1919, 0.2562]]}}, "notes_on_the_results": {"notes": ["Through its 6 O, Mn shares edges with 2 Te, and corners with 8 Cr. Through its 6 O, Cr shares edges with 2 Cr, and corners with 4 Mn and 4 Te. Through its 6 O, Te shares edges with 2 Mn, and corners with 8 Cr.", "In rougher runs, whose k-points may differ, another magnetic order lies only 1.5 meV per Mn or Cr atom above the one that is given, and has a gap in r²SCAN+U that is about 0.3 eV wider.", "Occupations of the d shells' natural orbitals, out of 1 for each spin, with U = 1 eV on Cr and 1.7 eV on Mn: Mn, majority 0.99 × 3, 0.48, 0.47 and minority 0.33, 0.29, 0.23, 0.12, 0.05; Cr, majority 0.97 × 2, 0.96, 0.31, 0.28 and minority 0.25, 0.22, 0.10 × 2, 0.07.", "The electrons with a U may settle in several states, and this is the lowest that a search found in this cell."]}, "run_times": {"relaxation_and_ground_state": ["The learned potential PET-OMat, first guess at the structure, which DFT may not use (12 atoms): 12 s on 4 vCPUs (AMD EPYC).", "r²SCAN+U single point, 18 runs: from 10 s (12 atoms, 72 k-points, spin-polarised) to 26 s (12 atoms, 288 k-points, spin-polarised) on 4 vCPUs (AMD EPYC), summing to 4.9 min.", "r²SCAN+U single point, 12 runs (spin-polarised): from 8 s to 21 s (both of those: 24 atoms, 96 k-points, light settings) on 16 vCPUs (AMD EPYC), summing to 2.9 min.", "r²SCAN+U search for the lowest filling of the orbitals, 2 runs (spin-polarised, light settings): 25 s (24 atoms, 3×3×3 k-mesh) and 40 s (12 atoms, 32 k-points) on 4 vCPUs (AMD EPYC).", "r²SCAN+U relaxation, 5 runs (spin-polarised, 6 steps): from 17 s (12 atoms, 300 k-points) to 24 s (24 atoms, 100 k-points) on 16 vCPUs (AMD EPYC), summing to 98 s.", "r²SCAN+U single point with band energies, 3 runs (24 atoms, spin-polarised): from 9 s (54 k-points, bands at 14 k-points) to 30 s (144 k-points, bands at 93 k-points) on 16 vCPUs (AMD EPYC), summing to 57 s.", "r²SCAN+U+SOC single point with band energies (24 atoms, 54 k-points, bands at 14 k-points): 2.9 min on 16 vCPUs (AMD EPYC).", "Together these used 2.6 vCPU-hours."]}}